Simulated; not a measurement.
{"property": "XPS core-level shifts at a defect", "host": "monoclinic HfO₂", "formula": "HfO2", "space_group": "P2_1/c", "defect": "Ti on a site of Hf next to an interstitial N", "symbol": "Ti_Hf–N_i(+3)", "charge": 3, "series": ["Core-level shifts of N in monoclinic HfO₂", "Core-level shifts of Ti in monoclinic HfO₂", "Core-level shifts of the host's atoms around a guest on a site of Hf next to an interstitial N in monoclinic HfO₂"], "method": "Every value is calculated by DFT, and not measured, in the plane-wave PAW program VASP 6.6.1. The cell has 144 sites, on a lattice from r²SCAN in our DFT code, with one mean-value k-point, a cutoff of 410 eV and the PAW files Hf_sv_GW, N, O and Ti_sv. The start is the lowest state of this charge in an earlier search of many sites, shapes and spins, in r²SCAN and HSE06. Its relaxation is in the meta-GGA r²SCAN, as a closed shell. That state's bonds, charges and core levels are used to choose at most three atoms, within 5.5 Å of the defect. On that structure, r²SCAN, the screened hybrid HSE06 and the GGA PBEsol give each one's binding energy as the difference of two total energies (ΔSCF), without and with a whole core hole. Its electron leaves the cell, the valence electrons relax, and the atoms and the other core electrons are held. The hole has no spin, and there is no spin–orbit coupling. Such an energy holds a constant of the PAW file, so only its shift is given, from a reference in the same supercell. Our own code aligns each cell with the perfect one by its far atoms' core levels, and takes out the potential of a charged defect's images, as Kumagai and Oba's point charges (Phys. Rev. B 89, 195205) in the crystal's calculated static permittivity. Bader charges are from critic2, with the smooth valence density summed in the whole density's basins, so they can differ from all-electron ones. The warm-ups start from neutral atoms' density, which in a charged cell draws a harmless warning from VASP's mixer (BRMIX).", "definitions": "A positive shift is to a higher binding energy. It's that between two peaks of one sample, with one Fermi level, in the limit of few defects. A defect that moves the Fermi level also moves all the peaks together, which isn't counted. A charged defect's own potential is counted, with no screening by free carriers or by a nearby defect of the other sign. The initial-state part is from the Kohn–Sham core level in the ground state, and the screening part is the rest, which is negative where the electrons screen the hole better than at the reference. The final state is the one that an SCF with a closed shell reached, and there are no satellites, widths or intensities. Few atoms lie beside a dilute defect, so a shift doesn't show that its peak could be seen. A small v is a vacancy.", "lab_check": "This method missed its lab check, whose mark was a mean miss of 25%. On 36 shifts of a host's atom with one or two known bonds changed, r²SCAN's mean miss was 0.63 eV, or 56% of the measured shifts' mean size (59% in HSE06 and 52% in PBEsol). Of the 34 that were measured at 0.3 eV or more, it gave 33 the right sign and 1 almost no shift, but it gave the smaller shift of Si–H in silicon the wrong sign. All are lines of O, C, Si, Ge or As, so no metal's line was checked, and none was measured at a lone defect in a bulk crystal. They are of the same bond at a surface, at an interface or in a film, where its strain, screening and charge differ. Our shift was too large in 13 of the 14 where our defect was charged (mostly O–H), and too small in 15 of the 22 where it was neutral. On 6 shifts between two forms of a guest, mostly in heavily doped or implanted samples, r²SCAN's mean miss was 2.55 eV (89%), with every sign right. Most of that miss is from two shifts in SiO₂ between forms of opposite charge, which it made about 2.5 times too large.", "known_error": "In our tests in r²SCAN, a cell about twice as large moved 35 shifts at 16 charged defects by a mean 0.02 eV (1.5% of their mean size) and at most 0.08, and 12 shifts at 6 neutral ones by a mean 0.04 eV (6%) and at most 0.15, at a deep defect in silicon. A cutoff of 600 eV with harder PAW files for the light elements moved 20 shifts by a mean 0.01 eV (0.7%). Like atoms' core levels in the perfect cells differ by up to 0.04 eV, and mostly by under 0.01, so a shift of under 0.1 eV means little. Searching 61 defects again, with three times the random moves, found a lower state at 7 of their 183 stable charges (4%).", "lines": [{"line": "N 1s", "atom": "N1", "which": "the defect's own N", "neighbours_in_r²SCAN": "3 O at 1.40 to 1.44 Å, 1 Ti at 2.29 Å and 2 Hf at 2.84 to 2.88 Å", "Bader_charge_in_r²SCAN_e": 0.44, "against": "the line of N_O(-1) in the same crystal", "shift_eV": {"r²SCAN": 9.63, "HSE06": 9.83, "PBEsol": 9.26}, "agreement_between_methods": "The three methods agree on the sign. They span 0.57 eV, or 6% of their mean size.", "parts_in_r²SCAN_eV": {"initial_state": 9.03, "screening": 0.6}, "alignment_and_images_included_in_r²SCAN_eV": 0.72, "reference_sites_in_r²SCAN": [{"neighbours": "4 Hf at 2.10 to 2.17 Å and 4 O at 2.57 to 2.70 Å", "Bader_charge_e": -1.7}]}, {"line": "Ti 2p", "atom": "Ti2", "which": "the defect's own Ti", "neighbours_in_r²SCAN": "6 O at 1.84 to 2.34 Å and 1 N at 2.29 Å", "Bader_charge_in_r²SCAN_e": 2.25, "against": "the line of Ti_Hf(0) in the same crystal", "note": "With the hole the lowest empty level lies only 0.18 eV in PBEsol above the highest filled one, at this k-point. So some charge may have fallen towards that hole, or another final state may lie close by, and this shift is less sure.", "shift_eV": {"r²SCAN": 0.18, "HSE06": 0.16, "PBEsol": 0.15}, "agreement_between_methods": "The three methods agree on the sign. They span 0.03 eV, or 18% of their mean size.", "parts_in_r²SCAN_eV": {"initial_state": 0.09, "screening": 0.09}, "alignment_and_images_included_in_r²SCAN_eV": 0.59, "reference_sites_in_r²SCAN": [{"neighbours": "7 O at 1.89 to 2.31 Å", "Bader_charge_e": 2.32}]}, {"line": "O 1s", "atom": "O4", "which": "the O whose bonds the defect changes most, or one of several such, which is on or near a site of its own, 1.4 Å from the nearest part of the defect", "neighbours_in_r²SCAN": "1 N at 1.44 Å and 3 Hf at 2.32 to 2.34 Å", "Bader_charge_in_r²SCAN_e": -0.88, "against": "the line of O on the same kind of site in the perfect crystal", "shift_eV": {"r²SCAN": 2.67, "HSE06": 2.75, "PBEsol": 2.57}, "shift_from_the_mean_line_of_all_its_sites_eV": {"r²SCAN": 2.91, "HSE06": 3.01, "PBEsol": 2.81}, "agreement_between_methods": "The three methods agree on the sign. They span 0.18 eV, or 7% of their mean size.", "parts_in_r²SCAN_eV": {"initial_state": 2.56, "screening": 0.11}, "alignment_and_images_included_in_r²SCAN_eV": 0.54, "reference_sites_in_r²SCAN": [{"is_this_atom's": true, "share": 0.5, "neighbours": "4 Hf at 2.14 to 2.25 Å", "Bader_charge_e": -1.35, "shift_from_the_mean_eV": 0.24}, {"share": 0.5, "neighbours": "3 Hf at 2.04 to 2.14 Å", "Bader_charge_e": -1.29, "shift_from_the_mean_eV": -0.24}]}], "structure_in_r²SCAN": {"shape": "One N lies 0.96 Å from a 7-fold site of Hf, with 3 O at 1.40 to 1.44 Å, 1 Ti at 2.29 Å and 2 Hf at 2.84 to 2.88 Å. One Ti lies between the sites, with 6 O at 1.84 to 2.34 Å and 1 N at 2.29 Å. Those two atoms are 2.29 Å apart.", "largest_force_eV_per_Å": 0.03, "nearest_and_most_shifted_atoms": {"columns": "atom, x, y and z (Å from the defect's middle), Bader charge (e), and initial-state shift (eV; Hf 4f, N 1s, O 1s and Ti 2p) from its own site in the perfect crystal, or for one of the defect's own atoms from its reference", "rows": ["N1 0.568 0.129 -0.987 +0.44 +9.03", "Ti2 -0.568 -0.128 0.988 +2.25 +0.09", "O3 -0.283 0.568 -2.012 -0.82 +2.85", "O4 1.644 1.070 -1.114 -0.88 +2.56", "O5 1.163 -1.127 -1.372 -0.88 +2.40", "O6 -0.992 1.626 0.617 -1.20 +0.81", "O7 -1.577 -0.902 -0.347 -1.20 +1.19", "O8 0.872 -1.357 1.365 -1.29 +0.85", "O9 -1.725 -1.579 2.048 -1.31 +1.12", "O10 -1.245 0.652 3.001 -1.31 +0.96", "O11 1.278 1.170 1.622 -1.32 +0.33", "Hf12 2.998 -0.317 -2.385 +2.64 +0.49", "Hf13 0.694 2.369 -2.795 +2.65 +0.68", "Hf14 -0.179 2.390 2.572 +2.64 +0.42", "Hf15 -2.304 -0.334 -2.280 +2.67 +0.82", "O16 -1.099 -1.821 -2.968 -1.28 +0.60"]}, "references": {"N_O(-1)": "One N lies on a 4-fold site of O, with 4 Hf at 2.10 to 2.17 Å and 4 O at 2.57 to 2.70 Å. The site of O that holds N is of kind 1 of 2, which has 4 Hf at 2.14 to 2.25 Å in the perfect crystal.", "Ti_Hf(0)": "One Ti lies on a 7-fold site of Hf, with 7 O at 1.89 to 2.31 Å."}, "primitive_cell_Å": ["5.1136 0.0000 -0.0068", "0.0000 5.1816 0.0000", "-0.8647 0.0000 5.2237"], "supercell_matrix": [[-1, 2, -1], [1, 2, 1], [2, -1, -1]], "nearest_image_Å": 12.4}, "run_times": ["r²SCAN relaxation in VASP, with core levels and a triplet's single point, 3 runs (144 to 145 atoms): 472 to 1,318 s each on 16 vCPUs (AMD EPYC, Intel Xeon).", "r²SCAN relaxation of the perfect cell in VASP, with core levels and Bader charges (144 atoms): 341 s on 16 vCPUs (AMD EPYC).", "r²SCAN single point in VASP, and its Bader charges in critic2, 4 runs (144 to 145 atoms): 270 to 473 s each on 16 vCPUs (AMD EPYC, Intel Xeon).", "r²SCAN single points without a core hole and with each, in VASP, from a semilocal warm-up, 4 runs (144 to 145 atoms): 404 to 1,222 s each on 16 vCPUs (AMD EPYC, Intel Xeon).", "HSE06 single point without a core hole, in VASP, from a semilocal warm-up, 4 runs (144 to 145 atoms): 1,096 to 2,547 s each on 16 vCPUs (AMD EPYC, Intel Xeon).", "HSE06 single point with a core hole, in VASP, from a semilocal warm-up, 7 runs (144 to 145 atoms): 1,254 to 13,012 s each on 16 vCPUs (AMD EPYC, Intel Xeon).", "PBEsol single points without a core hole and with each, in VASP, from a semilocal warm-up, 4 runs (144 to 145 atoms): 426 to 947 s each on 16 vCPUs (AMD EPYC).", "PBEsol single point without a core hole, in VASP, from a semilocal warm-up (144 atoms): 222 s on 16 vCPUs (AMD EPYC)."]}